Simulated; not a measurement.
{"formula": "Ba3GaO", "space_group": "Pm-3m", "property": "magnetic ground state among collinear orders", "method": {"name": "r²SCAN+rVV10", "program": "dft", "known_error": "On metals with no moment on V to Ni or in an f shell in our tests, it told rightly whether a magnet has a net moment or is an antiferromagnet in 4 of 7, gave moments to 7 of 18 that have no magnetic order, and made weak magnets' moments several times too large. Its competing phases and elements may have used one too. Put on one zero, their energies agreed within 0.13 meV per atom in nine of ten, but about one magnetic run in fifty ended in another state."}, "notes": ["The moments are spins alone, and a site's is that within a sphere whose radius is about 0.4 of its atom's shortest bond."], "caution": "Some of these results are doubtful; see the notes after them.", "structure": {"cell": {"a": 5.4}, "sites": [["Ba", "3c", 0, 0.5, 0.5], ["Ga", "1a", 0, 0, 0], ["O", "1b", 0.5, 0.5, 0.5]], "relaxed_in": "r²SCAN+rVV10", "starting_structure": "a calculated one from the Alexandria database"}, "values": {"magnetic_order": "ferromagnetic", "kind_of_order_is_decided_in_this_method": true, "net_moment_μB_per_formula_unit": 0.73, "magnetisation_T": 0.054, "site_moments_μB": {"Ga": 0.32}, "spin_polarisation_at_fermi_level_percent": -38, "list_of_orders": [{"order": "parallel spins", "energy_meV_per_magnetic_atom": 0}, {"order": "no moments", "energy_meV_per_magnetic_atom": 4.3}]}, "ground_state": {"method": "r²SCAN+rVV10", "program": "dft", "energy_above_hull_meV_per_atom": 22}, "notes_on_the_results": {"notes": ["By their coarse meshes of k-points, the list's energies can be several meV off.", "The polarisation is averaged over about 0.1 eV, and is negative since it favours the minority spin.", "The crystal lies 22 meV per atom above another structure of this formula, one built by analogy with a form of Ba₃GaH, in space group Pnma.", "DFT often gives a metal weak moments that the real one lacks, so this one's may not be real.", "This is the lowest state found from five collinear starts. The list's distances and energies, per Ga, are from rougher runs with fewer k-points, on the structure relaxed from parallel spins. With the full k-points, and relaxed only where that promised a gain, the best other state lies 12.7 meV per Ga higher."]}}